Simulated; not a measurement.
{"formula": "HoPtSb", "space_group": "F-43m", "property": "piezoelectric response", "method": {"name": "r²SCAN, from the Berry phases and stresses of strained cells, the Born charges and the vibrations at Γ, at 0 K", "program": "our DFT code", "known_error": "In our tests of r²SCAN on three crystals like wurtzite, d₃₃ was 2 to 20% from the measured one, and a soft crystal's coefficients, or those whose electrons' and atoms' parts largely cancel, can be much further off; none of those tests used our PAW files with 4f in the core."}, "notes": ["The coefficients are the independent ones of one domain, in Voigt's notation, with x along a and y in the plane of a and b. e is for a held strain, and d for a free crystal. Both change sign in the inverted crystal.", "The remaining notes are on the crystal's structure and ground state.", "Ho is calculated as trivalent, with its 4f electrons held in the core, so their moment and levels are left out. Its PAW file is pslibrary's, regenerated with an added f projector that was set by agreement with VASP.", "The ground state's band edges weren't searched for again with spin–orbit coupling, so its gap with that may be too wide. The ground state's two gaps alone don't show whether spin–orbit coupling has inverted the bands.", "With spin–orbit coupling a gap in r²SCAN is usually too narrow, unless the bands are inverted, so it needn't be nearer the real one than the gap without.", "The ground state's values with spin–orbit coupling are our DFT code's without it, plus the changes that VASP finds in r²SCAN, since our DFT code can't add it with our PAW files that hold 4f electrons in the core."], "caution": "Some of these results are doubtful; see the notes after them.", "structure": {"cell": {"a": 6.548}, "sites": [["Ho", "4a", 0, 0, 0], ["Pt", "4c", 0.25, 0.25, 0.25], ["Sb", "4b", 0.5, 0.5, 0.5]], "relaxed_in": "r²SCAN", "starting_structure": "a calculated one from the Materials Project"}, "values": {"largest_longitudinal_e_C_per_m2": 0.4, "largest_longitudinal_d_pC_per_N": 3.5, "largest_shear_d_pC_per_N": 6.1, "size_of_hydrostatic_d_pC_per_N": 0.0, "largest_longitudinal_g_mV_m_per_N": 20.0, "largest_thickness_coupling_k2_percent": 0.5, "largest_shear_thickness_coupling_k2_percent": 1.2, "largest_clamped_film_e31f_C_per_m2": 0.39, "largest_harvesting_figure_GPa": 0.86, "e_C_per_m2": {"e14": 0.34}, "d_pC_per_N": {"d14": 6.1}, "elastic_constants_GPa": {"C11": 182, "C12": 76.6, "C44": 56.7}}, "ground_state": {"method": "r²SCAN", "program": "our DFT code", "energy_above_hull_meV_per_atom": 0, "magnetic_order_without_4f_moments": "none"}, "notes_on_the_results": {"notes": ["The longitudinal e is largest in size along [111], at +0.40 C/m². Of that, +0.04 comes from the electrons with the atoms held, and +0.36 from the atoms' shifts, to which the vibration at 151 cm⁻¹ (55% Ho and 42% Sb, by kinetic energy) gives +0.25.", "A plate's most nearly longitudinal thickness vibration has a coupling k² of up to 0.5%, with the plate's normal along [111]. Along it, the static permittivity with the cell held is 19.6, and the stiffness against stretching is 187 GPa. A shear thickness vibration's k² is up to 1.2%, with the normal along [110]. Its motion is along (x, y, z) = (0.00, 0.00, 1.00), with an e of 0.34 C/m² in size and a stiffness at zero field of 56.7 GPa. The static permittivity along that normal is 19.6.", "In a film that its substrate holds in the plane, the transverse coefficient e₃₁,f, which is the charge on its faces for a stretch in the plane, is up to 0.39 C/m² in size, with the film's normal along (x, y, z) = (0.45, 0.45, 0.77). With that normal, e₃₁,f is −0.39 C/m² for a stretch along (x, y, z) = (0.71, −0.71, 0.00), against −0.19 for one across that. Of the −0.39, −0.04 comes from the electrons with the atoms held, and −0.35 from the atoms' shifts, to which the vibration at 151 cm⁻¹ (55% Ho and 42% Sb, by kinetic energy) gives −0.24. The harvesting figure e₃₁,f²/ε is up to 0.86 GPa, with the normal along (x, y, z) = (0.45, 0.45, 0.77), where the film's relative permittivity is 19.7.", "In size, the largest longitudinal d is 3.5 pC/N, along [111]. The largest voltage coefficient g of a plate with electrodes on its faces, which is d over the free crystal's permittivity, both along its normal, is 20.0 mV m/N, along [111]. The largest shear coefficient of any cut is 6.1 pC/N in size, with the field along [001], and the shear in the plane normal to the field. The crystal isn't polar, so an equal pressure on all sides gives no polarisation.", "Spin–orbit coupling more than halves the gap in r²SCAN, so these values, which leave it out, may be far off.", "The remaining notes are on the crystal's structure and ground state.", "Without spin–orbit coupling, a narrow gap in r²SCAN of a compound of Sb, Te, Hg or Tl can be too wide as well as too narrow."]}, "run_times": {"this_property": ["Our DFT code, r²SCAN DFPT Γ-point phonons, permittivity and Born charges with their ground state (3 atoms, 8×8×8 k-mesh, 10×10×10 non-uniform k-mesh for the field's response in a reduced basis): 2.6 min on 4 vCPUs (AMD EPYC).", "Our DFT code, r²SCAN single point with Berry-phase polarisation, 3 runs (3 atoms, 10×10×10 k-mesh): 15 to 31 s each on 4 vCPUs (AMD EPYC), summing to 75 s.", "Together these used 15 vCPU-minutes."]}}